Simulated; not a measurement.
{"property": "adsorption energy", "adsorbate": "Si2Cl6", "adsorbate_name": "hexachlorodisilane", "adsorbate_formula": "Cl6Si2", "surface": "bare Ir(111)", "series": ["Adsorption of Si2Cl6 on the close-packed faces of bare metals, changing the metal"], "definition": "The energy of the slab with one adsorbate, less those of the relaxed clean slab and the free adsorbate, so that a negative one means binding. It has no zero-point, thermal or spin–orbit term.", "method": "Plane-wave PAW DFT, with a dipole correction and Gaussian smearing of 0.2 eV, extrapolated to none. r²SCAN+rVV10 relaxed the slabs at a cutoff of 570 eV with a shifted 2×2 mesh, and their energies are single points with a shifted 3×3 mesh. rev-vdW-DF2 and vdW-DF2 each relaxed the lowest structure and its references again, with no search of its own (so a looser form may be lower in it) and with the slab scaled to its own lattice, at 510 eV (570 for vdW-DF2). The free adsorbate is in a box, at Γ with 0.01 eV of smearing. The DFT code's cutoffs are the middle of a smooth edge, and its single points have its search for lower electronic states. The slab's runs have no spin.", "slab": "The slab was cut from the bulk crystal, with 4 atomic layers. The lowest 2 are held at the bulk's places. Its cell has 64 Ir, and one adsorbate on one side, which is 0.98 per nm².", "search": "The learned potential PET-MAD with D3 and another learned potential proposed poses from 240 starts and 48 further moves. DFT took a few steps in 12 trials, and went on to relax 5. The search was for the whole molecule, and didn't look for its reactions, whose products may lie much lower. Starts were put in contact, so a barrier may lie between the gas and a structure here.", "known_errors": "Against 16 measured energies of NH₃ and small organic molecules on Cu, Ag, Au and Pt, r²SCAN+rVV10 failed our check. It missed them by 0.22 eV on average (31% of their mean), always binding too strongly, and changes between like cases by 0.22 eV (42%). The other methods' errors in the energies were 11% in rev-vdW-DF2, 34% in vdW-DF2 and 55% in RPBE (4 cases). None of those adsorbates had Cl or Si. Against the RPA on its own structures, on Cu, Ru, Mo and TiN, r²SCAN+rVV10 bound molecules more strongly by 0.42 eV on average (44%, in 38 cases), and atoms and radicals by 0.45 eV (12%, in 17). rev-vdW-DF2 did so by 21% and 13%. In 70 random cases, two searches that were at least as thorough as this one differed by over 0.05 eV in five (by up to 1.2 eV, or about 50%), and in a sixth only one of them found a minimum with the molecule whole. So a lower structure is missed in a few per cent or more. In 25 cases, 1.3 to 2 times the area moved the energy by 0.02 eV on average (1%), and 0.19 at most. On ten metallic faces two more held layers moved CO's and O's energies by 0.06 eV on average (2%), and by 0.13 at most. ", "adsorption_energy_eV": {"r²SCAN+rVV10": -0.8, "rev-vdW-DF2": -0.57, "vdW-DF2": -0.52}, "lower_product_from_another_start": {"about": "So in r²SCAN+rVV10 the whole adsorbate is at best metastable. The barrier to this wasn't calculated and may be high, and other products may lie lower.", "binding": "It is split into Cl2Si (bonded to the surface's Ir), Cl3Si (bonded to the surface's Ir) and Cl (bonded to the surface's Ir). Within the adsorbate 1 Si–Si and 2 Si–Cl bonds opened and 1 Si–Cl bond formed.", "energy_from_the_same_zero_eV": {"r²SCAN+rVV10": -4.36, "rev-vdW-DF2": -3.77}}, "log10_of_the_desorption_rate_per_s": {"about": "Only an estimate, which takes the binding energy for the barrier. Its prefactor of 1e16 per second is assumed, and could be off by two or three powers of ten. Each 0.1 eV of error in the energy is about another, and r²SCAN+rVV10 mostly binds too strongly, so the true rate is probably higher, and may lie outside the range. A reaction may come first.", "150 °C": {"r²SCAN+rVV10": 6, "range_over_the_functionals": [6, 10]}, "300 °C": {"r²SCAN+rVV10": 9, "range_over_the_functionals": [9, 11]}}, "in_r²SCAN+rVV10": {"geometry": {"about": "A bond here is a distance within 0.4 Å of the sum of two covalent radii, or 0.3 Å with H.", "binding": "No atom of it is within bonding distance of the surface, and it has no ordinary hydrogen bond.", "pair_that_comes_nearest_to_a_bond_ang": {"adsorbate Cl to surface Ir": 3.22}, "height_of_its_lowest_Cl_over_the_outermost_Ir_ang": 3.21, "its_most_changed_bonds_free_and_adsorbed_ang": {"Si–Si": [[2.327, 2.362]], "Si–Cl": [[2.034, 2.043], [2.034, 2.042], [2.033, 2.036], [2.034, 2.036]]}, "largest_move_in_the_slab_but_for_H_ang": {"Ir": 0.01}, "shortest_distance_to_its_periodic_images_ang": 5.97}, "parts_of_the_energy_eV": {"straining_the_slab": 0.0, "straining_the_adsorbate": 0.08, "between_its_periodic_images_without_the_slab": -0.01, "joining_the_two_in_those_shapes": -0.87}, "rVV10's_term_within_the_whole_eV": -0.68, "bader_charges_e": {"net_on_the_adsorbate's_atoms": -0.01}, "dipole_of_the_free_adsorbate_debye": 0.0, "work_function_clean_and_covered_eV": [5.63, 5.11], "d_band_centre_of_the_clean_site_from_the_fermi_level_eV": {"Ir": -2.32}, "structure": {"about": "In Å, from the slab's nearest atom, with z along the outward normal.", "cell_ang": [[10.844, 0.0, 0.0], [-5.422, 9.391, 0.0], [0.0, 0.0, 28.0]], "adsorbate": ["Si 3.35 -0.39 4.29", "Cl -0.10 -0.29 3.20", "Si 1.32 0.81 4.18", "Cl 0.66 1.18 6.06", "Cl 1.57 2.59 3.21", "Cl 3.15 -2.21 3.40", "Cl 4.85 0.65 3.39", "Cl 3.83 -0.67 6.25"], "nearest_atoms_of_the_slab": ["Ir 0.00 0.00 0.00", "Ir 1.36 2.35 0.00", "Ir 5.42 0.00 -0.01", "Ir 4.07 -2.35 -0.01", "Ir 1.36 -2.35 -0.01", "Ir 4.07 2.35 -0.01", "Ir -1.36 -2.35 -0.01", "Ir 2.71 4.70 -0.01", "Ir 2.71 0.00 -0.01", "Ir -2.71 0.00 -0.01"]}}, "as_the_other_functionals_relaxed_it": {"rev-vdW-DF2": {"lattice_longer_by_percent": 0.6, "distance_from_its_Cl_to_Ir_ang": 3.26}, "vdW-DF2": {"lattice_longer_by_percent": 4.0, "distance_from_its_Cl_to_Ir_ang": 3.62}}, "orbital_levels_from_the_vacuum_eV": {"about": "An empty level within 1.2 eV of the vacuum is left out.", "r²SCAN+rVV10": {"free_adsorbate": {"highest_filled": -7.79, "lowest_empty": -1.72}}}, "runs_below": "They are those on the slab with its adsorbate, and any that ran out of memory. The references' had like inputs, and are left out with their warnings. The first steps were stopped after six on purpose, which the DFT code can call a failure.", "run_times": ["relaxations with a learned potential, and not DFT (72 atoms): 15 s on one shared H100.", "search for poses with the learned potential PET-MAD-S 1.6.0 and D3 (72 atoms): 932 s on 16 vCPUs (AMD EPYC).", "r²SCAN+rVV10 first steps from several poses in the DFT code, 4 runs (72 atoms): 335 to 2,951 s each on 8 vCPUs (AMD EPYC, Intel Xeon).", "r²SCAN+rVV10 relaxation, 5 runs (72 atoms): 88 to 886 s each on 8 vCPUs (AMD EPYC, Intel Xeon).", "r²SCAN+rVV10 single point, 5 runs (72 atoms): 357 to 1,675 s each on 8 vCPUs (AMD EPYC, Intel Xeon).", "rev-vdW-DF2 relaxation, 2 runs (72 atoms): 124 to 1,857 s each on 8 vCPUs (AMD EPYC, Intel Xeon).", "rev-vdW-DF2 single point, 2 runs (72 atoms): 86 to 143 s each on 8 vCPUs (AMD EPYC, Intel Xeon).", "vdW-DF2 relaxation, 2 runs (72 atoms): 474 to 703 s each on 8 vCPUs (AMD EPYC).", "vdW-DF2 single point, 2 runs (72 atoms): 95 to 110 s each on 8 vCPUs (AMD EPYC)."]}